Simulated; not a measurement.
{"formula": "La2MgPt4Si3", "space_group": "P-4m2", "property": "electric field gradients and quadrupole couplings", "method": {"name": "r²SCAN", "program": "dft", "known_error": "In our tests on 74 crystals, 83 quadrupole couplings of various elements lay typically 10% from the measured ones, and within 25% four times in five, though small ones can be far off."}, "notes": ["Spin–orbit coupling is left out, which can move the gradients at and beside Pt. In our tests it moved some heavy elements' by next to nothing, and Bi's in Bi₂Se₃ by over half."], "caution": "Some of these results are doubtful; see the notes after them.", "structure": {"cell": {"a": 4.303, "c": 10.158}, "sites": [["La", "2g", 0, 0.5, 0.2522], ["Mg", "1a", 0, 0, 0], ["Pt", "1c", 0.5, 0.5, 0.5], ["Pt", "1d", 0, 0, 0.5], ["Pt", "2g", 0, 0.5, 0.8625], ["Si", "1b", 0.5, 0.5, 0], ["Si", "2g", 0, 0.5, 0.6242]], "relaxed_in": "r²SCAN", "starting_structure": "a calculated one from the Alexandria database"}, "values": {"sites": null}, "ground_state": {"method": "r²SCAN", "program": "dft", "energy_above_hull_meV_per_atom": 14, "magnetic_order": "none"}, "notes_on_the_results": {"notes": ["The gradients are for atoms at rest. Vzz is the tensor's principal value of largest size, in 10²¹ V/m², and η its asymmetry. A site's number counts its element's sites in the structure's order. None is given as a value, since a gradient at Pt didn't settle.", "The gradient at Pt1 didn't settle, since its Vzz of about +1.14 changes by 0.38 on a coarser mesh of k-points.", "At Pt2, Vzz = −1.07 along c and η = 0. A coarser mesh of k-points changes it by 15%.", "At Pt3, Vzz = +38.5 at right angles to c and η = 0.34.", "By Löwdin's projections, Pt2's d orbitals hold 8.97 electrons, and dxy + dx²−y² − (dxz + dyz)/2 − dz² is +0.01, with z along the axis of Vzz; Pt3's d orbitals hold 9.09 electrons, and dxy + dx²−y² − (dxz + dyz)/2 − dz² is −0.10, with z along the axis of Vzz. These counts move charge from anions to cations, so they compare only between sites with like neighbours, and to about 0.03 electron. A positive imbalance makes Vzz more positive, but uneven p orbitals, which aren't counted, often outweigh it.", "Vzz at other sites: La −5.86 (with η = 0.86, so of unsure sign), Mg +1.15, Si1 +0.23, Si2 −0.77.", "At another element's site that isn't called unsure, a coarser mesh of k-points may change the gradient by up to a quarter, or by 0.04 × 10²¹ V/m² where it is small."]}, "run_times": {"this_property": ["r²SCAN single point with electric field gradients (10 atoms, 2,250 k-points, 800 eV cutoff): 85 s on 16 vCPUs (AMD EPYC).", "r²SCAN single point with electric field gradients (10 atoms, 968 k-points, 800 eV cutoff): 2.0 min on 4 vCPUs (AMD EPYC).", "r²SCAN single point (10 atoms, 486 k-points): 42 s on 4 vCPUs (AMD EPYC).", "Together these used 34 vCPU-minutes."]}}